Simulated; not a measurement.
{"formula": "CaAuIn", "space_group": "P-6m2", "property": "relaxed structure and formation energy", "method": {"name": "r²SCAN", "program": "dft", "known_error": "On alloys and other crystals with few anions or none in our tests, it missed measured formation enthalpies by 0.05 eV per atom and volumes by 1.5% on average. Its competing phases and elements may have used any of our builds. Put on one zero, their energies agreed within 0.13 meV per atom in nine of ten, but about one magnetic run in fifty ended in another state."}, "notes": ["A learned potential took the relaxation's first steps, and DFT finished it. No distortion of lower symmetry was looked for, except any that an order of spins or orbitals brings, so the crystal may be unstable against one.", "The values with spin–orbit coupling rest on a further run, with no atom moved. All the others leave it out.", "The hull is built from a list of measured and predicted phases of these elements, in the same method. Most of those were relaxed by a learned potential and then loosely by DFT, which in a few left the potential's cell as it was.", "In our tests the cohesive energies of 22 transition metals missed by 0.4 eV per atom on average, and a compound carries its elements' errors in proportion.", "The states at the Fermi level are averaged over about 0.1 eV.", "The formation energy is relative to fcc Ca, fcc Au and tetragonal In."], "structure": {"cell": {"a": 4.785, "c": 3.666}, "sites": [["Ca", "1a", 0, 0, 0], ["Au", "1d", "1/3", "2/3", 0.5], ["In", "1f", "2/3", "1/3", 0.5]], "relaxed_in": "r²SCAN", "before_relaxation": {"source": "a calculated one from the Alexandria database", "space_group": "P-6m2", "cell": {"a": 4.84, "c": 3.639}, "sites": [["Ca", "1a", 0, 0, 0], ["Au", "1d", "1/3", "2/3", 0.5], ["In", "1f", "2/3", "1/3", 0.5]]}}, "values": {"formation_energy_eV_per_atom": -0.716, "energy_above_hull_meV_per_atom": 49, "cohesive_energy_eV_per_atom": 3.35, "band_gap_eV": 0.0, "states_at_fermi_level_per_eV_per_atom": 0.41, "unenhanced_sommerfeld_coefficient_mJ_per_K2_per_mol_of_atoms": 0.97, "density_g_per_cm3": 8.04, "volume_Å3_per_atom": 24.23, "magnetic_order": "none", "formation_energy_with_spin_orbit_eV_per_atom": -0.726, "band_gap_with_spin_orbit_eV": 0.0, "states_at_fermi_level_with_spin_orbit_per_eV_per_atom": 0.41, "dimensions_of_bonding": 3, "is_polar": false, "nearest_neighbours_Å": {"Au–In": 2.76, "Ca–Au": 3.32}, "neighbours": {"Ca": "6 Au at 3.32 Å, 6 In at 3.32 Å and 2 Ca at 3.67 Å", "Au": "3 In at 2.76 Å and 6 Ca at 3.32 Å", "In": "3 Au at 2.76 Å and 6 Ca at 3.32 Å"}, "shortest_distances_of_other_pairs_Å": {"Au–Au": 3.67, "In–In": 3.67}, "lowest_mixture_of_other_formulas": [{"formula": "CaAuIn2", "space_group": "Cmcm", "share_of_atoms": 0.533, "formation_energy_eV_per_atom": -0.638, "structure_is_from": "the Materials Project"}, {"formula": "Ca3Au3In", "space_group": "Pnma", "share_of_atoms": 0.467, "formation_energy_eV_per_atom": -0.821, "structure_is_from": "the Materials Project"}], "energy_above_that_mixture_meV_per_atom": 7}, "measured": ["Measured on CaInAu (Pnma): volume 23.72 Å³/atom (diffraction)."], "notes_on_the_results": {"notes": ["The crystal lies 49 meV per atom above another structure of this formula, a measured one (COD 1510059) in space group Pnma. That structure has a formation energy of −0.765 eV per atom and 24.0 Å³ per atom, and is listed with 12 atoms in its primitive cell. On its own mesh of k-points, that structure's gap is zero in r²SCAN.", "No lower state came from starting with parallel or opposed spins."]}, "run_times": {"relaxation_and_ground_state": ["The learned potential PET-MAD, first guess at the structure, which DFT may not use (3 atoms): 9 s on 4 vCPUs (Intel Xeon).", "r²SCAN single point, 9 runs: from 6 s (3 atoms, 175 k-points, spin-polarised) to 34 s (6 atoms, 320 k-points, spin-polarised, light settings) on 4 vCPUs (Intel Xeon), summing to 2.2 min.", "r²SCAN relaxation (3 atoms, 640 k-points, 5 steps): 16 s on 4 vCPUs (Intel Xeon).", "r²SCAN relaxation (3 atoms, 3,528 k-points, 5 steps): 5 s on 16 vCPUs (AMD EPYC).", "r²SCAN single point with band energies (3 atoms, 704 k-points, bands at 248 k-points): 12 s on 4 vCPUs (Intel Xeon).", "r²SCAN single point with density of states (3 atoms, 2,304 k-points): 16 s on 4 vCPUs (Intel Xeon).", "r²SCAN+SOC single point with density of states (3 atoms, 2,304 k-points): 7 s on 16 vCPUs (AMD EPYC).", "Together these used 15 vCPU-minutes."]}}